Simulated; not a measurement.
{"formula": "Ca3Au7Ge4", "space_group": "C2/m", "property": "orbital make-up of the electronic states", "method": {"name": "r²SCAN, with Löwdin's projections of the states", "program": "our DFT code", "known_error": "In our tests on 61 crystals, our DFT code and VASP agreed within 0.05 eV on a centre and 1 point on a share nine times in ten, but another choice of orbitals often changes a share by 10 to 60% of itself, and typically moves a centre by 0.1 eV, or by 0.3 for an early metal's d and 0.7 for a metal's p."}, "notes": ["Our DFT code projects the states on free atoms' orbitals, made orthogonal by Löwdin's method, and our own script averages over energy, so counts and shares are approximate.", "A shell's centre is the mean energy of the middle 80% of its filled states, over all its element's atoms, and its marks are the means around their 10% and 90% points. Its count includes its share of the bonds, so a formally empty shell has one too.", "Energies are from the Fermi level, and states are counted down to −12 eV, or −17 for Ge 4s and Ge 4p. A shell may have gaps between its marks, so its centre is a mean and needn't be a level. Weight in a distant band can pull a mark far out, and the centre too.", "Densities of states are of both spins, and are converged to about 5%, except beside narrow peaks and in dips. Those at the Fermi level are averaged over about 0.1 eV, so beside a steep edge they take in its tail.", "The rest of the states lies in shells that aren't named, such as most elements' outer s, or in no orbital, as between the atoms. Most metals' empty p shells aren't projected on, so their neighbours' counts and shares take in part of that weight.", "The empty d shell of Ca is projected on for the shares, and not for the counts.", "The d shell of Ca is wide enough to take in part of the neighbours' states, so its weight at the Fermi level can be too high.", "These states are calculated without spin–orbit coupling, which would split Au 5d."], "caution": "The crystal's structure or ground state is in some doubt; see the notes after the results.", "structure": {"cell": {"a": 16.283, "b": 4.388, "c": 9.66, "beta": 125.38}, "sites": [["Ca", "2a", 0, 0, 0], ["Ca", "4i", 0.3224, 0, 0.3294], ["Au", "2c", 0, 0, 0.5], ["Au", "4i", 0.1421, 0, 0.3958], ["Au", "4i", 0.3092, 0, 0.9538], ["Au", "4i", 0.4977, 0, 0.7415], ["Ge", "4i", 0.1161, 0, 0.8306], ["Ge", "4i", 0.3205, 0, 0.6975]], "relaxed_in": "r²SCAN", "starting_structure": "a calculated one from the Alexandria database"}, "values": {"filled_shells": {"Au 5d": {"electrons_per_atom": 9.7, "centre_eV": -4.91, "lower_mark_eV": -6.3, "upper_mark_eV": -3.3}, "Ge 4s": {"electrons_per_atom": 1.7, "centre_eV": -8.74, "lower_mark_eV": -10.6, "upper_mark_eV": -2.3}, "Ge 4p": {"electrons_per_atom": 3.4, "centre_eV": -3.34, "lower_mark_eV": -6.6, "upper_mark_eV": -0.5}}, "states_at_the_fermi_level_per_eV_per_atom": 0.32, "mean_states_per_eV_per_atom_in_ranges_from_the_fermi_level": {"−1.5 to 0 eV": 0.4, "−0.3 to 0 eV": 0.37, "0 to 0.3 eV": 0.31, "0 to 1.5 eV": 0.29}, "shares_at_the_fermi_level_percent": {"Ge 4p": 43, "Ca 3d": 18, "Au 5d": 15, "Ge 4s": 4, "the rest": 20}, "states_at_the_fermi_level_per_eV_per_atom_of_its_element": {"Ca 3d": 0.28, "Au 5d": 0.099, "Ge 4s": 0.041, "Ge 4p": 0.48}}, "ground_state": {"method": "r²SCAN", "program": "our DFT code", "energy_above_hull_meV_per_atom": 28, "magnetic_order": "none"}, "notes_on_the_results": {"notes": ["Within 1.5 eV of the Fermi level the density of states, per eV and atom and averaged over about 0.1 eV, is highest (0.43) at −0.65 eV. Within 1.5 eV of the Fermi level it is lowest (0.25) at +0.80 eV.", "The remaining notes are on the crystal's structure and ground state.", "Another structure of this formula, one from the Materials Project in space group Imm2, lies 14 meV per atom below the crystal."]}, "run_times": {"this_property": ["Our DFT code, r²SCAN single point with density of states, 2 runs (14 atoms, 9×9×9 k-mesh, 17×17×17 k-mesh for the density of states): 5.9 to 8.2 min each on 16 vCPUs (Intel Xeon).", "Of these, the runs added for the analysis of the shells (methods run: r²SCAN) used 2.2 vCPU-hours.", "Of these, the runs added for the analysis of the Fermi level (methods run: r²SCAN) used 94 vCPU-minutes.", "A calculation may also rest on runs that weren't added for it."]}}